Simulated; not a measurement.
{"formula": "CaMo2Si2C", "space_group": "P4/mmm", "property": "orbital make-up of the electronic states", "method": {"name": "r²SCAN, with Löwdin's projections of the states", "program": "our DFT code", "known_error": "In our tests on 61 crystals, our DFT code and VASP agreed within 0.05 eV on a centre and 1 point on a share nine times in ten, but another choice of orbitals often changes a share by 10 to 60% of itself, and typically moves a centre by 0.1 eV, or by 0.3 for an early metal's d and 0.7 for a metal's p."}, "notes": ["Our DFT code projects the states on free atoms' orbitals, made orthogonal by Löwdin's method, and our own script averages over energy, so counts and shares are approximate.", "A shell's centre is the mean energy of the middle 80% of its filled states, over all its element's atoms, and its marks are the means around their 10% and 90% points. Its count includes its share of the bonds, so a formally empty shell has one too.", "Energies are from the Fermi level, and states are counted down to −17 eV. A shell may have gaps between its marks, so its centre is a mean and needn't be a level. Weight in a distant band can pull a mark far out, and the centre too.", "Densities of states are of both spins, and are converged to about 5%, except beside narrow peaks and in dips. Those at the Fermi level are averaged over about 0.1 eV, so beside a steep edge they take in its tail.", "The rest of the states lies in shells that aren't named, such as most elements' outer s, or in no orbital, as between the atoms. Most metals' empty p shells aren't projected on, so their neighbours' counts and shares take in part of that weight.", "The empty d shell of Ca is projected on for the shares, and not for the counts.", "The d shell of Ca is wide enough to take in part of the neighbours' states, so its weight at the Fermi level can be too high."], "structure": {"cell": {"a": 4.189, "c": 5.427}, "sites": [["Ca", "1a", 0, 0, 0], ["Mo", "2e", 0, 0.5, 0.5], ["Si", "2h", 0.5, 0.5, 0.2209], ["C", "1b", 0, 0, 0.5]], "relaxed_in": "r²SCAN", "starting_structure": "a calculated one from the Alexandria database"}, "values": {"filled_shells": {"Mo 4d": {"electrons_per_atom": 5.3, "centre_eV": -3.08, "lower_mark_eV": -7.1, "upper_mark_eV": -0.7}, "Si 3p": {"electrons_per_atom": 3.0, "centre_eV": -3.41, "lower_mark_eV": -6.7, "upper_mark_eV": -1.3}, "C 2p": {"electrons_per_atom": 3.2, "centre_eV": -4.28, "lower_mark_eV": -5.9, "upper_mark_eV": -1.9}}, "states_at_the_fermi_level_per_eV_per_atom": 0.43, "mean_states_per_eV_per_atom_in_ranges_from_the_fermi_level": {"−1.5 to 0 eV": 0.5, "−0.3 to 0 eV": 0.33, "0 to 0.3 eV": 0.49, "0 to 1.5 eV": 0.52}, "shares_at_the_fermi_level_percent": {"Mo 4d": 66, "Si 3p": 17, "C 2p": 6, "Ca 3d": 6, "the rest": 6}, "states_at_the_fermi_level_per_eV_per_atom_of_its_element": {"Ca 3d": 0.15, "Mo 4d": 0.86, "Si 3p": 0.21, "C 2p": 0.15}}, "ground_state": {"method": "r²SCAN", "program": "our DFT code", "energy_above_hull_meV_per_atom": 69, "magnetic_order": "none"}, "notes_on_the_results": {"notes": ["Within 1.5 eV of the Fermi level the density of states, per eV and atom and averaged over about 0.1 eV, is highest (0.83) at −1.15 eV. It stays above half of that from −1.58 to −0.68 eV, which reaches beyond those 1.5 eV. Within 1.5 eV of the Fermi level it is lowest (0.29) at −0.30 eV."]}, "run_times": {"this_property": ["Our DFT code, r²SCAN single point with density of states, 2 runs (6 atoms, 567 k-points, 3,072-point k-mesh for the density of states): 18 to 20 s each on 4 vCPUs (AMD EPYC).", "Of these, the runs added for the analysis of the shells (methods run: r²SCAN) used 72 vCPU-seconds.", "Of these, the runs added for the analysis of the Fermi level (methods run: r²SCAN) used 80 vCPU-seconds.", "A calculation may also rest on runs that weren't added for it."]}}